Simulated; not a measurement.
{"material": "CaAu₅ on GaN(0001)", "family": "contacts to nitride semiconductors", "design": {"semiconductor": "GaN", "face": "(0001)", "contact": "CaAu5"}, "name": "CaAu₅ on GaN(0001)", "semiconductor": "GaN", "semiconductor_face": "(0001)", "contact": "CaAu5", "contact_structure": "relaxed from COD 1510549", "contact_space_group": "F-43m", "spin": "none, so any magnetic order is left out", "terminating_element": null, "segregated_element": null, "method": "Periodic cells of alternating semiconductor and contact, each with two interfaces and its own orientation of the contact, which takes the strain. The learned potential PET-MAD chose each cell's endings and arrangement. Our DFT code then relaxed all but the semiconductor's middle in r²SCAN (PAW, 480 eV). A barrier joins r²SCAN's Fermi level to the bulk's HSE06 band edges through the electrostatic potential in that middle, with spin–orbit coupling in the valence edge. It is the named face's, and the interface energy is the mean of that face's and the opposite one's. The interface energy is against the bulk semiconductor and the strained contact, whose strain energy is the learned potential's, at the chemical potentials given, which are in the middle of any range that is left free, and against the pure element for any added atoms. That with no reservoir has each cell at the potentials that favour it least, of those that the two crystals allow. A relaxation has settled once its forces are under 0.12 eV/Å and the next step promises under 0.03 eV, or once they are under 0.35 eV/Å and two steps have gained under 0.03 eV.", "check_against_measurements": {"summary": "This method failed its comparison with measurements on such contacts. Against published electron barriers of 13 contacts on GaN and AlN, it was 1.16 eV off (root mean square), though studies of n-type and p-type layers differ by more than that among themselves. Within one study, the difference between two contacts was 1.00 eV off, which is worse than the 0.42 eV of predicting none. AlGaN₂, BN, most compounds and interface energies are unchecked. That comparison came before the search was made to favour stoichiometric faces, and a rerun of most of its cases was still worse than predicting none. The calculated gaps of GaN and AlN are 3.15 and 5.61 eV, against a measured 3.43 (Liu et al., MRS Proceedings) and 6.02 (Physical Review B 82, 075208, 2010). So these values are this method's, and aren't known to be a real contact's.", "properties": {}}, "notes": ["with one cell, the barrier is that of the arrangement found, and another search could give a different one", "on this polar face the barrier is rough, as the potential's slope in the semiconductor's middle is followed in a straight line to the face", "every interface is clean and at 0 K; the search lets the outer 3 to 4 Å of each crystal mix, which for a reactive metal can take up most or all of the contact, as that may be only 11 Å thick", "the search is short and can miss the lowest arrangement, and the barriers have no image lowering or band bending", "the k-mesh is shifted to leave out the zone's centre, so states at a band's very edge aren't sampled; a negative barrier means that the Fermi level lies in the band, and its size is rough", "VASP supplied the band edges' small steps from the k-mesh to the true extrema, and the spin–orbit shift", "in choosing the cells, any more or less N than a stoichiometric face has was priced at whichever end of the semiconductor's range of chemical potentials favours it least", "the search could add or remove outer atoms, so the element that meets the contact needn't be the one that usually ends this face"], "electron_barrier_eV": 1.23, "hole_barrier_eV": 1.92, "hse06_band_gap_eV": 3.15, "interface_energy_J_per_m2": 0.8, "interface_energy_with_no_reservoir_J_per_m2": 1.37, "values_are": "means over the cells", "cells_without_a_result": 0, "barrier_standard_error_eV": 0.27, "barrier_standard_error_is": "from the 0.27 eV by which such a contact's cells usually scatter", "chemical_potentials_against_the_elements_eV": {"Ga": -0.65, "N": -0.65, "Ca": -1.34, "Au": -0.27}, "cells": [{"contact_face": "(111)", "contact_strains_percent": [0.2, 0.2], "area_angstrom2": 26.4, "formula": "Au13Ca4Ga27N27", "electron_barrier_eV": 1.23, "hole_barrier_eV": 1.92, "interface_energy_J_per_m2": 0.8, "rough_electron_barrier_at_the_opposite_face_eV": 0.95, "k_mesh": [6, 6, 1], "largest_force_eV_per_angstrom": 0.12, "relaxation_settled": true, "thickest_mixed_layer_angstrom": 0.0, "contact_atoms": 17, "contact_atoms_over_3.6_angstrom_from_the_semiconductors": 11, "structure_from_the_learned_potential": {"lattice_angstrom": [[0.0, 5.523, 0.0], [-4.783, -2.761, 0.0], [-1.059, -0.125, 36.585]], "species": ["Au", "Au", "Au", "Au", "Au", "Ca", "Ca", "N", "N", "N", "Ga", "Ga", "Ga", "N", "N", "N", "Ga", "Ga", "Ga", "N", "N", "N", "Ga", "Ga", "Ga", "N", "N", "N", "Ga", "Ga", "Ga", "N", "N", "N", "Ga", "Ga", "Ga", "N", "N", "N", "Ga", "Ga", "Ga", "N", "N", "N", "Ga", "Ga", "Ga", "N", "N", "N", "Ga", "Ga", "Ga", "N", "N", "N", "Ga", "Ga", "Ga", "Au", "Au", "Au", "Ca", "Au", "Au", "Au", "Au", "Au", "Ca"], "cartesian_positions_angstrom": [[-1.691, 0.896, -16.504], [-1.576, 3.716, -15.258], [-4.011, -0.498, -15.227], [-3.932, 2.248, -14.958], [-1.535, 0.893, -13.768], [-3.168, -1.824, -12.423], [-0.004, 3.662, -12.393], [-4.734, 2.735, -10.767], [-3.23, -0.026, -10.763], [-1.591, 2.813, -10.761], [-3.138, 1.817, -10.041], [-0.042, 1.81, -10.038], [-1.59, -0.864, -10.037], [-3.177, 1.837, -8.101], [-0.006, 1.836, -8.1], [-1.591, -0.909, -8.1], [-4.774, 2.76, -7.456], [-3.19, -0.001, -7.457], [-1.592, 2.768, -7.457], [-3.188, -0.0, -5.512], [0.003, -0.0, -5.511], [-1.593, 2.763, -5.512], [0.001, 1.841, -4.865], [-1.592, -0.919, -4.866], [-3.186, 1.841, -4.865], [0.0, 1.841, -2.917], [-1.594, -0.92, -2.917], [-3.188, 1.841, -2.917], [-3.188, 0.0, -2.277], [0.0, 0.0, -2.277], [-1.594, 2.761, -2.277], [-3.188, 0.0, -0.32], [0.0, 0.0, -0.32], [-1.594, 2.761, -0.32], [0.0, 1.841, 0.32], [-1.594, -0.92, 0.32], [-3.188, 1.841, 0.32], [0.0, 1.841, 2.277], [-1.594, -0.92, 2.277], [-3.188, 1.841, 2.277], [-3.188, 0.0, 2.917], [0.0, 0.0, 2.917], [-1.594, 2.761, 2.917], [-3.19, -0.001, 4.875], [-0.001, -0.001, 4.882], [-1.595, 2.76, 4.882], [0.003, 1.842, 5.5], [-1.599, -0.919, 5.5], [-3.189, 1.836, 5.5], [-3.191, 1.831, 7.471], [-4.778, -0.917, 7.471], [-1.604, -0.918, 7.471], [-0.003, -0.001, 8.065], [-1.597, 2.76, 8.066], [-3.191, -0.001, 8.11], [-0.005, -0.002, 10.024], [-1.598, 2.759, 10.027], [-3.193, -0.002, 10.138], [-1.575, 4.587, 10.697], [-3.194, 1.866, 10.699], [-0.027, 1.825, 10.7], [-0.888, 4.195, 13.138], [-3.189, 2.66, 13.128], [-0.711, 1.432, 13.13], [-3.193, 0.007, 14.583], [-0.821, 1.39, 16.07], [-0.792, 4.148, 16.11], [-3.188, 2.781, 16.07], [-3.305, -0.181, 17.625], [-1.566, 2.813, 18.587], [-4.768, 2.812, 18.737]]}, "structure_relaxed_in_r2scan": {"lattice_angstrom": [[0.0, 5.523, 0.0], [-4.783, -2.761, 0.0], [-1.044, -0.146, 36.589]], "species": ["Au", "Au", "Au", "Au", "Au", "Ca", "Ca", "N", "N", "N", "Ga", "Ga", "Ga", "N", "N", "N", "Ga", "Ga", "Ga", "N", "N", "N", "Ga", "Ga", "Ga", "N", "N", "N", "Ga", "Ga", "Ga", "N", "N", "N", "Ga", "Ga", "Ga", "N", "N", "N", "Ga", "Ga", "Ga", "N", "N", "N", "Ga", "Ga", "Ga", "N", "N", "N", "Ga", "Ga", "Ga", "N", "N", "N", "Ga", "Ga", "Ga", "Au", "Au", "Au", "Ca", "Au", "Au", "Au", "Au", "Au", "Ca"], "cartesian_positions_angstrom": [[-1.741, 0.905, -16.566], [-1.567, 3.751, -15.237], [-4.021, -0.504, -15.215], [-3.89, 2.239, -14.959], [-1.499, 0.887, -13.778], [-3.174, -1.824, -12.448], [-0.009, 3.662, -12.412], [-4.731, 2.731, -10.75], [-3.236, -0.03, -10.75], [-1.594, 2.817, -10.749], [-3.141, 1.815, -10.046], [-0.044, 1.809, -10.044], [-1.594, -0.867, -10.043], [-3.178, 1.835, -8.092], [-0.007, 1.835, -8.091], [-1.593, -0.912, -8.091], [-4.777, 2.757, -7.46], [-3.192, -0.003, -7.46], [-1.593, 2.765, -7.46], [-3.189, -0.002, -5.506], [0.002, -0.002, -5.505], [-1.594, 2.762, -5.506], [-0.0, 1.84, -4.869], [-1.594, -0.92, -4.87], [-3.187, 1.84, -4.869], [0.0, 1.841, -2.917], [-1.594, -0.92, -2.917], [-3.188, 1.841, -2.917], [-3.188, 0.0, -2.277], [0.0, 0.0, -2.277], [-1.594, 2.761, -2.277], [-3.188, 0.0, -0.32], [0.0, 0.0, -0.32], [-1.594, 2.761, -0.32], [0.0, 1.841, 0.32], [-1.594, -0.92, 0.32], [-3.188, 1.841, 0.32], [0.0, 1.841, 2.277], [-1.594, -0.92, 2.277], [-3.188, 1.841, 2.277], [-3.188, 0.0, 2.917], [0.0, 0.0, 2.917], [-1.594, 2.761, 2.917], [-3.193, 0.002, 4.863], [-0.004, 0.002, 4.87], [-1.598, 2.762, 4.87], [-0.0, 1.845, 5.512], [-1.602, -0.916, 5.51], [-3.193, 1.838, 5.512], [-3.197, 1.834, 7.462], [-4.782, -0.912, 7.462], [-1.61, -0.912, 7.457], [-0.011, 0.002, 8.09], [-1.603, 2.767, 8.089], [-3.194, 0.002, 8.136], [-0.013, 0.003, 10.024], [-1.606, 2.767, 10.023], [-3.193, 0.001, 10.122], [-1.577, 4.59, 10.759], [-3.202, 1.866, 10.714], [-0.03, 1.836, 10.715], [-0.854, 4.165, 13.153], [-3.141, 2.644, 13.119], [-0.686, 1.389, 13.114], [-3.18, -0.014, 14.514], [-0.804, 1.37, 16.046], [-0.776, 4.117, 16.113], [-3.171, 2.761, 16.054], [-3.268, -0.184, 17.554], [-1.553, 2.855, 18.622], [-4.749, 2.85, 18.727]]}}], "notes_on_the_results": {"notes": ["the search could add or remove atoms at the chemical potentials given, as if from a reservoir, and the interface energy includes what that gained; had the two crystals been their only source, with pure elements left over, the same cells would give 1.37 J/m², or less if those elements reacted in turn"]}, "run_times": ["structure search with the learned potential PET-MAD (71 atoms): 408 s on 16 vCPUs (AMD EPYC).", "r²SCAN relaxation in our DFT code (71 atoms): 237 s on 16 vCPUs (AMD EPYC).", "r²SCAN single point in our DFT code (71 atoms): 186 s on 16 vCPUs (AMD EPYC)."]}